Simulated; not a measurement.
{"formula": "RbPuF6", "space_group": "R-3", "property": "magnetic ordering temperature, exchange couplings and magnons", "method": {"name": "r²SCAN+U (U = 1 eV on Pu) fit to collinear orders' energies, with a classical Monte Carlo", "program": "The DFT code and UppASD 6.0.2", "known_error": "Our tests had too few crystals with such spins to give its error."}, "notes": ["These values belong to the calculated collinear order, which may well not be the real one, and another order would have others.", "The couplings are from the energies of collinear orders, with the relaxed crystal held. 16 runs were made, in cells of up to 32 atoms. The k-meshes have 18 to 50 points.", "The remaining notes are on the crystal's structure and ground state.", "r²SCAN+U can choose the wrong magnetic order, or give one to a crystal that really has none."], "caution": "Some of these results are doubtful; see the notes after them.", "values": {"curie_temperature_K": null}, "structure": {"cell": {"a": 7.728, "c": 7.903}, "sites": [["Rb", "3a", 0, 0, 0], ["Pu", "3b", 0, 0, 0.5], ["F", "18f", 0.0512, 0.2332, 0.6586]], "relaxed_in": "r²SCAN+U (U = 1 eV on Pu)", "starting_structure": "a calculated one from the Alexandria database"}, "ground_state": {"method": "r²SCAN+U", "program": "dft", "energy_above_hull_meV_per_atom": 0, "magnetic_order": "ferromagnetic", "kind_of_order_is_decided_in_this_method": false}, "notes_on_the_results": {"notes": ["Because of the f moments of Pu, none of the figures below is given as a value.", "They are fitted to E = −Σ J e·e over pairs of unit vectors, so a positive J favours parallel spins. There are 5 couplings, out to 9.3 Å, which take in those of longer bonds. The fit misses the energies by 0.00 meV per spin, where those energies span 0.01 meV per spin. The spins are Pu 3.0 μB, by the orders' net moments. Spin–orbit coupling is left out, and the functional describes the f moments of Pu badly, so what follows may be far from the truth.", "No coupling reaches 0.01 meV, so its spins are as good as free, and there are no values.", "The remaining notes are on the crystal's structure and ground state.", "The ground state's moments on plutonium are the spins alone, without the orbital moments that spin–orbit coupling brings. The real moments on plutonium, and their order, may be quite different, or they may vanish.", "The magnetic order is undecided, since the lowest states are too close to rank with confidence.", "The gap depends on the order: in r²SCAN+U and on the same k-points, another state, with opposed spins and no net moment, has a gap that is 0.06 eV wider."]}, "run_times": {"this_property": ["r²SCAN+U single point, 14 runs (spin-polarised): from 11 s (16 atoms, 40 k-points) to 77 s (32 atoms, 20 k-points) on 16 vCPUs (Intel Xeon), summing to 8.9 min.", "r²SCAN+U single point, 2 runs (16 atoms, 50 k-points, spin-polarised): 28 to 44 s each on 4 vCPUs (Intel Xeon).", "Together these used 2.5 vCPU-hours."]}}